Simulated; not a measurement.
{"formula": "Sr2MgH6", "space_group": "P-3m1", "property": "point defect", "of": {"defect": "Cu on Mg's site"}, "method": {"name": "HSE06 supercell at one k-point, with the atoms held where r²SCAN left them after a search in PBEsol, and corrected for its size", "program": "VASP 6.6.1, with our DFT code for the band gap and the permittivities, and pydefect 0.10.1 for the correction", "known_error": "Twelve levels of V to Ni in five semiconductors, none an oxide or halide, lay 0.2 eV too near the valence band on average and up to 0.75."}, "notes": ["Charges from +3 to −3 were calculated, in a supercell of 54 atoms whose images lie 9.5 Å apart. There, at one mean-value k-point, away from Γ, VASP relaxed 26 defect structures with PBEsol, and then, with r²SCAN, the best at each charge that the defect held. A relaxation stops, often at its first step in the second functional, once it is predicted to gain under 4 meV more in the first or 8 meV in the second, and that gain is counted. One that runs out of steps may have up to 50 meV left. The size correction (after Kumagai and Oba) uses a static permittivity of 11.9 to 17.2 by axis.", "VASP then ran HSE06 on five of the defect's structures and on the perfect cell, with the atoms held. Those are the states that were stable in r²SCAN or might become so, with any other spin that lay lowest in PBEsol but that neither of the two could hold, and the hybrid hasn't tested any other charge. The valence-band top is the perfect cell's highest level, moved by r²SCAN's step from its k-point to the true top, and the gap of 3.7 eV is HSE06's by our DFT code.", "Where Cu has a partly filled d or f shell, its levels are less sure, since its structures and spins come from semilocal functionals, and a hybrid too can misplace such a shell.", "The remaining notes are on the crystal's structure and ground state.", "The gap in r²SCAN is typically 20 to 30% too narrow, by our tests."], "caution": "Some of these results are doubtful; see the notes after them.", "values": {"host_band_gap_eV": 3.72, "stable_charges": [3, 2, 1, -1], "further_charges_may_be_stable": true, "transition_levels": [{"charges": "+3/+2", "above_valence_band_eV": 0.6, "below_conduction_band_eV": 3.12}, {"charges": "+2/+1", "above_valence_band_eV": 0.82, "below_conduction_band_eV": 2.9}, {"charges": "+1/-1", "above_valence_band_eV": 1.98, "below_conduction_band_eV": 1.74}]}, "structure": {"cell": {"a": 5.471, "c": 4.187}, "sites": [["Sr", "2d", "1/3", "2/3", 0.2636], ["Mg", "1a", 0, 0, 0], ["H", "6i", 0.1767, 0.8233, 0.7652]], "relaxed_in": "r²SCAN", "starting_structure": "a calculated one from the Materials Project"}, "ground_state": {"method": "r²SCAN", "program": "our DFT code", "energy_above_hull_meV_per_atom": 5, "magnetic_order": "none"}, "notes_on_the_results": {"notes": ["As the Fermi level rises through the gap, the defect's charge goes from +3 to +2, then +1, then −1. (+3/+2) lies 0.60 eV above the valence-band top and 3.12 eV below the conduction-band bottom. (+2/+1) lies 0.82 eV above the valence-band top and 2.90 eV below the conduction-band bottom. (+1/−1) lies 1.98 eV above the valence-band top and 1.74 eV below the conduction-band bottom. It takes more than one electron at once (negative U), and there the charge 0 lies 0.14 eV higher.", "Counting from the valence-band top, the study from r²SCAN's energies, in the same gap, has (+3/+2) at 0.74 eV; (+2/+1) at 0.81 eV; (+1/−1) at 2.00 eV.", "At a charge of −1, it has 6 H at 1.82 to 1.91 Å, where Mg had 6 H at 1.94 Å, and 2 H atoms have moved 2.5 to 2.6 Å off their sites. At a charge of +1, it has 5 H at 1.60 to 1.96 Å, where Mg had 6 H at 1.94 Å (of which 1 H is now 2.74 Å away), and lies 0.4 Å off the site, and one H atom has moved 2.5 Å off its site, and two H have formed a bond of 0.82 Å. At a charge of +2, with one unpaired electron and 59% of the atoms' spin on one Cu, it has 5 H at 1.60 to 1.80 Å, where Mg had 6 H at 1.94 Å (of which 2 H are now 2.36 to 3.06 Å away), and lies 1.0 Å off the site, and 2 H atoms have moved 2.3 Å off their sites, and two H have formed a bond of 0.78 Å. At a charge of +3, it has 5 H at 1.50 to 1.67 Å, where Mg had 6 H at 1.94 Å (of which 2 H are now 2.43 to 3.15 Å away), and lies 1.0 Å off the site, and 2 H atoms have moved 2.3 Å off their sites, and two H have formed a bond of 0.78 Å.", "At a charge of +1, HSE06 leaves a force of 0.7 eV/Å, net of any in the perfect cell, on an atom, so that state might gain up to some tenths of an eV by relaxing.", "No charge more positive than +3 was calculated, though it may reach one, so a level may be missing. Each charge's spin was chosen at a k-point that splits degenerate levels, and in PBEsol unless another came close there, so a higher one may be the true one. Only the nearest neighbours are listed, so longer bonds may be left out.", "The charge +2 is stable by only 0.11 eV, which is within this method's error, so it may not be stable at all. HSE06 often makes so wide a gap too narrow, by a few tenths of an eV or, in the widest, by over 2 eV, so levels may lie further from one edge or both than is given, and one just inside the true gap may be missed."]}, "run_times": {"this_property": ["Our DFT code, r²SCAN single point (9 atoms, 150 k-points): 7 s on 4 vCPUs (Intel Xeon).", "Our DFT code, HSE06 single point with band energies (9 atoms, 60 k-points, bands at 2 k-points): 7 s on 16 vCPUs (Intel Xeon).", "Our DFT code, r²SCAN single point with band energies (9 atoms, 189 k-points, bands at 4 k-points): 6 s on 4 vCPUs (Intel Xeon).", "Our DFT code, r²SCAN DFPT Γ-point phonons, permittivity and Born charges with their ground state (9 atoms, 150 k-points, further k-points of its own for the field's response): 10 s on 16 vCPUs (AMD EPYC).", "pydefect, finite-size charge corrections, 31 runs: 2 to 4 s each on 4 vCPUs, summing to 80 s.", "Its runs, timed or not, include those on the perfect crystal, and the semilocal search for the defect's structures."]}}